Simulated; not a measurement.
{"title": "On fluorinated monoclinic HfO₂(-111), with 18.3 F per nm², Si(CH₃)₄ hands one CH₃ to one Hf atom, and leaves with one of the surface's halogen atoms", "sort": "barrier of a ligand exchange", "process": "A model of a step in thermal atomic layer etching. Materials and reagents are varied systematically, so this pair needn't be a known or workable etch.", "equation": "F* + Si(CH₃)₄ → CH₃* + SiF(CH₃)₃", "notation": "A star marks what is bound to the surface. Each gas is the one written molecule, though some would condense or form dimers, as those of Al and Ga do strongly.", "surface": "fluorinated monoclinic HfO₂(-111), with 18.3 F per nm². The reacting atom is one of the top Hf atoms, chosen for its bonds to F. It starts with 5 F and 3 O as neighbours, of which 1 F is terminal. Only paths that hand the ligand to that atom were searched.", "series": [{"series": "On fluorides and fluorinated surfaces, Si(CH₃)₄ hands one CH₃ to a metal atom, and leaves with one of the surface's halogen atoms", "what_changes": "the surface", "here": "fluorinated monoclinic HfO₂(-111), with 18.3 F per nm²"}, {"series": "On fluorinated monoclinic HfO₂(-111), with 18.3 F per nm², a reagent hands one CH₃ to one Hf atom, and leaves with one of the surface's halogen atoms", "what_changes": "the reagent", "here": "Si(CH₃)₄"}, {"series": "On fluorinated monoclinic HfO₂(-111), with 18.3 F per nm², Si(CH₃)₃L hands one L to one Hf atom, and leaves with one of the surface's halogen atoms", "what_changes": "the ligand L", "here": "CH₃"}, {"series": "On fluorinated monoclinic HfO₂(-111), with 18.3 F per nm², SiL₄ hands one L to one Hf atom, and leaves with one of the surface's halogen atoms", "what_changes": "the ligand L", "here": "CH₃"}], "method": {"slab": "The slab was cut from the bulk crystal, with 3 trilayers, of which the lowest is held. Some of the top layer's O were each exchanged for two F, at places that were sought with the learned potential PET-MAD and ranked in r²SCAN+rVV10. That layer is an oxyfluoride, with about a quarter of the F below the surface. Its back has the same ending, which is held too. For this record DFT relaxed all but the 48 held atoms of the slab's 132 (Hf₃₆O₄₈F₄₈), in a periodic cell of 11.87 by 12.09 Å at 114° (1.31 nm²) that is 30 Å high.", "dft": "Plane-wave PAW DFT, with a cutoff of 570 eV (around which the plane waves fade out), the Γ point alone, Gaussian smearing of 0.02 eV and a dipole correction. Each gas is one molecule in a box, at the same cutoff. Structures were converged on r²SCAN+rVV10's own forces, to 0.03 eV/Å unless a doubt says otherwise, by our optimiser, in which a learned potential only chooses the next point. Each energy is then a single point with a search for lower electronic states, magnetic ones included. The values in HSE06-D3(BJ), rev-vdW-DF2, RPBE and ωB97M-V are such single points on r²SCAN+rVV10's structures, and not those methods' own minima or saddles. RPBE has no dispersion term, so can put a state that dispersion binds, as it does a large adsorbed molecule, far too high.", "search": "Paths were searched with the potential PET-MAD (PET-MAD-S 1.6, learned from r²SCAN without spin), with D3(BJ) added. From 60 choices of reacting atoms it relaxed 215 poses with the bonds half made, tried to climb from 32 of them to saddles, and drove the bonds from 20 other starts, and found 38 paths, repeats included. The choices were of these sorts: Si goes to a terminal F of the same Hf atom; Si goes to a terminal F that isn't bonded to that Hf atom; Si goes to a bridging F of the same Hf atom; Si goes to a bridging F that isn't bonded to that Hf atom. 3 of the lowest paths were then tried in DFT. The record gives one that runs downhill from the gas if there is one, and otherwise the lowest, preferring those without side reactions. Each saddle has a negative curvature in DFT, and was followed down on both sides. A lower path, or another reaction altogether, may exist. Any barrier between the gas and the path's start wasn't searched for in DFT. Where a path's products lie above its saddle, it was ranked mostly by their energy in the potential. The potential also searched for deeper bound states, from about 30 starts in which the ligand had already passed. In r²SCAN+rVV10, none had a rise to the products over 0.1 eV above the path's largest.", "zero_point_terms": "They are harmonic, from the vibrations of 20 atoms at and around the reacting bonds, with all the others held.", "warnings": "The optimiser's points go through the program's interface for dynamics, which can warn of a trajectory's energy whenever the search jumps to an unrelated structure. A real change of electronic state at a given structure shows against its single point, and is then listed as a doubt."}, "known_errors": ["This sort missed our check against the temperatures at which chlorosilanes begin to exchange Cl for F on fluoride powders, which tests only an order. Over 14 cases, the path's highest point over the free reagent in r²SCAN+rVV10 put 16 of 22 like pairs (73%) in the measured order, where the mark was 75% and chance gives 50%. No other reagent or sort of surface was tested. Si(CH₃)₄, which doesn't react, lay above SiCl₄ on 5 of the 5 fluorides that have both values, where the mark was 5 of 6. No single step's measured barrier was found.", "A search with twice the effort and another seed led DFT to a highest saddle or a product over 0.1 eV lower in 8 of 28 repeated cases (by up to 1.19 eV), and to another sort of outcome in 3. On bare oxides alone, it found a lower one in 4 of 7. A finer k-mesh changed 14 cases' energies by 0.003 eV on average (0.4% of their mean size), and by at most 0.01.", "Molecules and crystals passed our check of the changes between like cases, against measured or tabulated enthalpies, which include the vibrations that these energies lack. r²SCAN+rVV10's mean errors, with their shares of the enthalpies' mean size, were 0.17 eV (5%) for 19 sublimations of halides, 0.10 eV (9%) for 13 gaseous dimers and adducts, 0.31 eV (33%) for 9 gas reactions that each exchange two to four F for Cl (half of it from InF₃ alone) and 0.33 eV (35%) for 4 reactions that form gaseous acetylacetonates. In the first two groups its values mostly lie above the enthalpies. On r²SCAN+rVV10's structures the four shares were 4, 8, 50 and 52% in HSE06-D3(BJ); 11, 10, 39 and 46% in rev-vdW-DF2; 43, 42, 41 and 53% in RPBE; 4, 5, 35 and 24% in ωB97M-V.", "Energies are electronic ones, extrapolated to no smearing, with no zero-point, thermal or entropy terms and no spin–orbit coupling. They hold for this slab and coverage, and the slab's size wasn't varied for this case."], "doubts": ["Some of these results are doubtful; see the notes after them."], "reacting_bonds": {"site_and_mechanism": "Si goes to a terminal F that isn't bonded to that Hf atom", "bonds_to_form": ["C134–Hf112", "Si133–F129"], "bonds_to_break": ["Si133–C134"]}, "outcome": "One saddle was found on the path. The step's largest rise is from the adsorbed complex to the products apart.", "values": [{"quantity": "barrier", "definition": "The energy of the saddle less that of the adsorbed complex. The path itself starts 0.28 eV above the latter, and no barrier between those two was calculated.", "eV": {"r²SCAN+rVV10": 1.58, "HSE06-D3(BJ)": 1.59, "rev-vdW-DF2": 1.66, "RPBE": 2.62, "ωB97M-V": 1.47}, "agreement": "The slab's 4 methods with dispersion span 0.19 eV, or 12% of r²SCAN+rVV10's value.", "zero_point_term_to_add_eV": {"r²SCAN+rVV10": -0.01}}, {"quantity": "saddle's energy from the gas", "definition": "The energy of the saddle less that of the reactants apart. It's negative where the saddle lies below the gas's level.", "eV": {"r²SCAN+rVV10": 1.18, "HSE06-D3(BJ)": 1.1, "rev-vdW-DF2": 1.36, "RPBE": 2.92, "ωB97M-V": 1.03}, "agreement": "The slab's 4 methods with dispersion agree on the sign, and span 0.33 eV, or 28% of r²SCAN+rVV10's value. RPBE, without dispersion, has the same sign as r²SCAN+rVV10.", "zero_point_term_to_add_eV": {"r²SCAN+rVV10": 0.03}}, {"quantity": "reverse barrier", "definition": "The energy of the saddle less that of the path's end.", "eV": {"r²SCAN+rVV10": 0.9, "HSE06-D3(BJ)": 0.94, "rev-vdW-DF2": 0.77, "RPBE": 0.78, "ωB97M-V": 0.91}, "agreement": "The slab's 4 methods with dispersion span 0.17 eV, or 19% of r²SCAN+rVV10's value.", "zero_point_term_to_add_eV": {"r²SCAN+rVV10": -0.04}}, {"quantity": "largest rise", "definition": "Each method's own largest rise from one state to a later one, between the reactants and the products, among the states that it calculated. In r²SCAN+rVV10 it's from the adsorbed complex to the products apart.", "eV": {"r²SCAN+rVV10": 1.91, "HSE06-D3(BJ)": 1.81, "rev-vdW-DF2": 1.78, "RPBE": 2.92, "ωB97M-V": 1.95}, "agreement": "The slab's 4 methods with dispersion span 0.17 eV, or 9% of r²SCAN+rVV10's value.", "zero_point_term_to_add_eV": {"r²SCAN+rVV10": -0.04}}, {"quantity": "adsorption energy", "definition": "The energy of the adsorbed complex less that of the reactants apart. It's negative where the gas binds, before it reacts. Only places near the reacting sites were searched.", "eV": {"r²SCAN+rVV10": -0.41, "HSE06-D3(BJ)": -0.48, "rev-vdW-DF2": -0.3, "RPBE": 0.31, "ωB97M-V": -0.44}, "agreement": "The slab's 4 methods with dispersion agree on the sign, and span 0.18 eV, or 44% of r²SCAN+rVV10's value. RPBE, without dispersion, has the opposite sign to r²SCAN+rVV10.", "zero_point_term_to_add_eV": {"r²SCAN+rVV10": 0.04}}, {"quantity": "reaction energy", "definition": "The energy of the products apart less that of the reactants apart. It's negative where the step releases energy. The surface after was relaxed from this path's end, and may not be in its lowest form.", "eV": {"r²SCAN+rVV10": 1.51, "HSE06-D3(BJ)": 1.32, "rev-vdW-DF2": 1.48, "RPBE": 1.64, "ωB97M-V": 1.51}, "agreement": "The slab's 4 methods with dispersion agree on the sign, and span 0.19 eV, or 13% of r²SCAN+rVV10's value. RPBE, without dispersion, has the same sign as r²SCAN+rVV10.", "zero_point_term_to_add_eV": {"r²SCAN+rVV10": 0.0}}, {"quantity": "reaction energy before anything leaves", "definition": "The energy of the path's end less that of the reactants apart.", "eV": {"r²SCAN+rVV10": 0.28, "HSE06-D3(BJ)": 0.16, "rev-vdW-DF2": 0.59, "RPBE": 2.15, "ωB97M-V": 0.12}, "agreement": "The slab's 4 methods with dispersion agree on the sign, and span 0.47 eV, or 168% of r²SCAN+rVV10's value. RPBE, without dispersion, has the same sign as r²SCAN+rVV10.", "zero_point_term_to_add_eV": {"r²SCAN+rVV10": 0.06}}, {"quantity": "desorption energy of what leaves", "definition": "The energy of the products apart less that of the path's end. It includes the surface's relaxation afterwards, and no barrier to it was searched for.", "eV": {"r²SCAN+rVV10": 1.23, "HSE06-D3(BJ)": 1.16, "rev-vdW-DF2": 0.9, "RPBE": -0.51, "ωB97M-V": 1.39}, "agreement": "The slab's 4 methods with dispersion agree on the sign, and span 0.49 eV, or 40% of r²SCAN+rVV10's value. RPBE, without dispersion, has the opposite sign to r²SCAN+rVV10.", "zero_point_term_to_add_eV": {"r²SCAN+rVV10": -0.07}}, {"quantity": "reaction energy once the surface has settled", "definition": "The same equation's energy, with the surface after in the lowest form that a separate search found for the ligand on that atom. It was relaxed by DFT, at a cutoff of 570 eV throughout, and no path to it was calculated. This record's doubts don't cover that form.", "eV": {"r²SCAN+rVV10": 0.71, "rev-vdW-DF2": 0.74, "RPBE": 0.87, "HSE06-D3(BJ)": 0.65, "ωB97M-V": 0.66}, "agreement": "The slab's 4 methods with dispersion agree on the sign, and span 0.09 eV, or 13% of r²SCAN+rVV10's value. RPBE, without dispersion, has the same sign as r²SCAN+rVV10."}], "rate_constants": {"about": "log₁₀ of rates in s⁻¹ over one saddle at one site, by harmonic transition-state theory. Each takes its method's energies, and r²SCAN+rVV10's quantum vibrations of the atoms that the zero-point terms cover, with those under 50 cm⁻¹ raised to that. The spread is that of the methods with dispersion. It isn't the whole error, since tunnelling, other paths, anharmonic motion and the other atoms' entropy are left out. None is given where a barrier is too low for the theory, or from a molecule that the method binds by under 3kT. They haven't been checked against measurements, and aren't rates of growth or etching.", "tables": [{"of": "From the gas over the saddle. It's for a free site and an ideal gas at 1 Torr, and holds while adsorbed molecules mostly desorb again. None is given where they would mostly fill the site. The products lie above this saddle, so the whole step can be far slower.", "rates": [{"celsius": 150, "log10_per_second": {"r²SCAN+rVV10": -14.3, "HSE06-D3(BJ)": -13.5, "rev-vdW-DF2": -16.5, "RPBE": -35.1, "ωB97M-V": -12.6}, "spread_in_decades": 3.9}, {"celsius": 250, "log10_per_second": {"r²SCAN+rVV10": -11.5, "HSE06-D3(BJ)": -10.8, "rev-vdW-DF2": -13.3, "RPBE": -28.3, "ωB97M-V": -10.1}, "spread_in_decades": 3.2}, {"celsius": 350, "log10_per_second": {"r²SCAN+rVV10": -9.5, "HSE06-D3(BJ)": -9.0, "rev-vdW-DF2": -11.0, "RPBE": -23.7, "ωB97M-V": -8.3}, "spread_in_decades": 2.7}]}, {"of": "From the adsorbed complex over the saddle. The molecule can desorb instead, so this doesn't rank gases by how readily they react. The products lie above this saddle, so the whole step can be far slower.", "rates": [{"celsius": 150, "log10_per_second": {"r²SCAN+rVV10": -7.8, "HSE06-D3(BJ)": -7.8, "rev-vdW-DF2": -8.7, "RPBE": null, "ωB97M-V": -6.4}, "spread_in_decades": 2.3}, {"celsius": 250, "log10_per_second": {"r²SCAN+rVV10": -4.2, "HSE06-D3(BJ)": -4.2, "rev-vdW-DF2": -4.9, "RPBE": null, "ωB97M-V": -3.1}, "spread_in_decades": 1.8}, {"celsius": 350, "log10_per_second": {"r²SCAN+rVV10": -1.8, "HSE06-D3(BJ)": -1.8, "rev-vdW-DF2": -2.4, "RPBE": null, "ωB97M-V": -0.8}, "spread_in_decades": 1.6}]}, {"of": "Backwards from the path's end over the saddle. The molecule can desorb instead, so this doesn't rank gases by how readily they react.", "rates": [{"celsius": 150, "log10_per_second": {"r²SCAN+rVV10": 2.3, "HSE06-D3(BJ)": 1.7, "rev-vdW-DF2": 3.7, "RPBE": null, "ωB97M-V": 2.1}, "spread_in_decades": 2.0}, {"celsius": 250, "log10_per_second": {"r²SCAN+rVV10": 4.3, "HSE06-D3(BJ)": 3.8, "rev-vdW-DF2": 5.4, "RPBE": null, "ωB97M-V": 4.1}, "spread_in_decades": 1.6}, {"celsius": 350, "log10_per_second": {"r²SCAN+rVV10": 5.6, "HSE06-D3(BJ)": 5.2, "rev-vdW-DF2": 6.6, "RPBE": null, "ωB97M-V": 5.5}, "spread_in_decades": 1.4}]}]}, "states": {"about": "All of these are r²SCAN+rVV10's, unless a key names another method. An atom's number is its place in the cell, and a bonded neighbour is any atom within about 1.3 times the sum of the covalent radii, which at a saddle can be a mere contact. Energies count from the surface before the step, with any arriving gas far away. An imaginary wavenumber is from DFT's curvature along a direction that the optimiser's model gave, so its size is a lower limit. Stiff vibrations are the harmonic ones above 1300 cm⁻¹, of the atoms around the reacting bonds alone. A slab's gap and edges are those of the whole thin slab at its k-points, surface states and underside included, so they aren't the material's own. Where a molecule has no bound empty level, its LUMO is a state of its box. The dipole is the whole cell's, and is positive where its positive end is on top.", "in_order": [{"state": "the surface before the step", "is": "a minimum", "bonded_neighbours_Å": {"Hf112": "F131 1.89, F102 2.18, F119 2.21, F122 2.32, F116 2.42, O109 2.02, O89 2.15, O86 2.17", "F129": "Hf108 1.89"}, "bader_charges_e": {"Hf112": 2.82, "F129": -0.67}, "gap_eV": {"r²SCAN+rVV10": 5.26, "HSE06-D3(BJ)": 6.45}, "band_edges_from_the_vacuum_eV": {"r²SCAN+rVV10": {"highest_filled": -9.73, "lowest_empty": -4.48}, "HSE06-D3(BJ)": {"highest_filled": -10.62, "lowest_empty": -4.17}}, "dipole_e_Å": 0.02}, {"state": "the arriving gas", "is": "a molecule of SiC₄H₁₂", "lengths_Å": {"Si133–C134": 1.87}, "bonded_neighbours_Å": {"Si133": "C142 1.87, C146 1.87, C134 1.87, C138 1.87", "C134": "H135 1.09, H137 1.09, H136 1.09, Si133 1.87"}, "bader_charges_e": {"Si133": 2.94, "C134": -0.72}, "homo_lumo_gap_eV": {"r²SCAN+rVV10": 7.08, "HSE06-D3(BJ)": 7.36}}, {"state": "the adsorbed complex", "is": "a minimum off the path, the lowest that was found with the gas whole, which may lie at another site", "energy_eV": -0.41, "lengths_Å": {"Si133–C134": 1.88, "H135–Hf105": 3.02, "C134–Hf105": 3.63}, "bonded_neighbours_Å": {"Hf105": "O111 1.96, O84 1.98, O93 2.24, F126 2.02, F116 2.05, F96 2.14, F102 2.35", "Si133": "C142 1.87, C146 1.87, C138 1.87, C134 1.88", "C134": "H136 1.09, H137 1.09, H135 1.10, Si133 1.88", "H135": "C134 1.10"}, "bader_charges_e": {"Hf105": 2.78, "Si133": 2.94, "C134": -0.69, "H135": -0.03, "sum over the atoms from the gas": 0.04}, "gap_eV": {"r²SCAN+rVV10": 3.1, "HSE06-D3(BJ)": 4.03}, "dipole_e_Å": 0.18}, {"state": "the path's start", "is": "a minimum", "energy_eV": -0.13, "lengths_Å": {"C134–Hf112": 2.71, "Si133–F129": 3.34, "Si133–C134": 1.92}, "other_bonds_since_the_reactants": "Hf65–F95, Hf99–F121, Hf103–F122, Hf104–F127 and Hf107–F131 formed, and F95–Hf107, Hf106–F125, Hf107–F124, Hf108–F126, Hf112–F122 and Hf113–F123 parted"}, {"state": "the saddle", "is": "a saddle", "energy_eV": 1.18, "lengths_Å": {"C134–Hf112": 2.26, "Si133–F129": 2.35, "Si133–C134": 2.85}, "angles_deg": {"Si133–C134–Hf112": 132, "C134–Si133–F129": 69}, "imaginary_wavenumber_per_cm": 109, "bonded_neighbours_Å": {"Hf112": "O109 2.05, O86 2.18, O89 2.29, F131 2.09, F119 2.15, F102 2.16, F116 2.32, C134 2.26", "F129": "Hf108 2.00", "Si133": "C142 1.84, C146 1.84, C138 1.85", "C134": "H135 1.09, H137 1.09, H136 1.10, Hf112 2.26"}, "bader_charges_e": {"Hf112": 2.71, "F129": -0.76, "Si133": 2.84, "C134": -0.38}, "gap_eV": {"r²SCAN+rVV10": 3.6, "HSE06-D3(BJ)": 4.53}, "dipole_e_Å": 1.1, "other_bonds_since_the_reactants": "Hf65–F95, Hf103–F122, Hf104–F127 and Hf107–F131 formed, and F95–Hf107, Hf106–F125, Hf107–F124, Hf108–F126 and Hf112–F122 parted"}, {"state": "the path's end", "is": "a minimum", "energy_eV": 0.28, "lengths_Å": {"C134–Hf112": 2.2, "Si133–F129": 1.75, "Si133–C134": 3.67}, "bonded_neighbours_Å": {"Hf112": "O109 2.05, O86 2.22, O89 2.34, F131 2.12, F119 2.16, F102 2.20, F116 2.28, C134 2.20", "F129": "Si133 1.75, Hf108 2.22", "Si133": "F129 1.75, C142 1.84, C146 1.85, C138 1.85", "C134": "H136 1.08, H135 1.09, H137 1.10, Hf112 2.20"}, "bader_charges_e": {"Hf112": 2.67, "F129": -0.86, "Si133": 3.01, "C134": -0.43}, "gap_eV": {"r²SCAN+rVV10": 3.0, "HSE06-D3(BJ)": 3.95}, "dipole_e_Å": 0.64, "other_bonds_since_the_reactants": "Hf65–F95, Hf103–F122, Hf104–F127 and Hf107–F131 formed, and F95–Hf107, Hf106–F125, Hf107–F124, Hf108–F126 and Hf112–F122 parted"}, {"state": "the surface after the step", "is": "a minimum", "lengths_Å": {"C134–Hf112": 2.19}, "stiff_vibrations_per_cm": [1418, 1425, 2999, 3074, 3102], "bonded_neighbours_Å": {"Hf112": "O109 2.07, O86 2.23, O89 2.41, F131 2.09, F119 2.15, F102 2.18, F116 2.29, C134 2.19", "C134": "H135 1.09, H136 1.09, H137 1.10, Hf112 2.19"}, "bader_charges_e": {"Hf112": 2.67, "C134": -0.47}, "gap_eV": {"r²SCAN+rVV10": 2.84, "HSE06-D3(BJ)": 3.77}, "band_edges_from_the_vacuum_eV": {"r²SCAN+rVV10": {"highest_filled": -7.62, "lowest_empty": -4.78}, "HSE06-D3(BJ)": {"highest_filled": -8.26, "lowest_empty": -4.49}}, "dipole_e_Å": -0.15, "other_bonds_since_the_reactants": "Hf65–F95, Hf103–F122, Hf104–F127 and Hf107–F131 formed, and F95–Hf107, Hf106–F125, Hf107–F124, Hf108–F126, Hf112–F122 and Hf113–F123 parted"}, {"state": "the leaving gas", "is": "a molecule of SiC₃H₉F", "lengths_Å": {"Si133–F129": 1.61}, "bonded_neighbours_Å": {"F129": "Si133 1.61", "Si133": "F129 1.61, C146 1.86, C138 1.86, C142 1.86"}, "bader_charges_e": {"F129": -0.88, "Si133": 3.06}, "homo_lumo_gap_eV": {"r²SCAN+rVV10": 7.31, "HSE06-D3(BJ)": 7.63}}]}, "structures": {"about": "Positions in Å of the reacting groups and the atoms that hold them, with the vacuum along +z. The minima and saddles are r²SCAN+rVV10's. The slab is periodic in its plane, so two bonded atoms may be printed a cell apart.", "the path's start": "Hf108 2.10 5.73 14.52; Hf112 -1.29 3.46 14.94; F129 1.83 4.85 16.21; Si133 0.32 4.12 19.09; C134 -0.81 4.08 17.53; H135 -1.70 4.70 17.67; H136 -0.12 4.48 16.79; H137 -1.06 3.02 17.44; C138 -0.77 3.62 20.52; H139 -1.61 4.30 20.66; H140 -1.18 2.61 20.37; H141 -0.20 3.60 21.45; C142 0.96 5.86 19.29; H143 0.14 6.58 19.41; H144 1.60 5.93 20.17; H145 1.55 6.16 18.42; C146 1.68 2.88 18.82; H147 1.28 1.90 18.57; H148 2.36 3.19 18.02; H149 2.28 2.77 19.73", "the saddle": "Hf108 2.10 5.72 14.51; Hf112 -1.29 3.46 15.00; F129 1.87 4.75 16.24; Si133 1.58 4.43 18.56; C134 -0.86 4.02 17.15; H135 -1.55 4.71 17.62; H136 0.13 4.51 17.10; H137 -0.81 3.09 17.73; C138 0.34 4.94 19.83; H139 -0.11 5.90 19.57; H140 -0.44 4.21 19.99; H141 0.89 5.09 20.77; C142 2.98 5.63 18.55; H143 2.67 6.61 18.18; H144 3.31 5.75 19.58; H145 3.81 5.28 17.94; C146 2.01 2.65 18.45; H147 1.15 1.99 18.29; H148 2.76 2.46 17.69; H149 2.46 2.39 19.42", "the path's end": "Hf108 2.13 5.73 14.51; Hf112 -1.30 3.45 15.05; F129 2.08 4.76 16.50; Si133 2.42 4.73 18.21; C134 -0.99 3.86 17.19; H135 -1.74 4.54 17.60; H136 -0.01 4.26 17.41; H137 -1.09 2.89 17.71; C138 1.21 5.89 18.98; H139 1.11 6.80 18.38; H140 0.21 5.48 19.13; H141 1.61 6.19 19.95; C142 4.11 5.39 18.54; H143 4.14 6.47 18.50; H144 4.34 5.08 19.57; H145 4.90 4.99 17.90; C146 2.23 2.94 18.61; H147 1.27 2.53 18.30; H148 3.03 2.34 18.16; H149 2.30 2.82 19.70"}, "notes_on_the_results": {"doubts": ["By the path's start, Hf65–F95 formed too. The equation doesn't show that, and the energies include it.", "At the path's start F95 has already moved 1.0 Å, and bonded to a new metal atom. That move's saddle wasn't sought, and may be the higher one.", "This path leaves the surface 0.80 eV above its lowest form, so its reaction energy, and any rise to its products, overstate what the exchange has to cost."]}, "run_times": ["search for a molecule's low forms with the learned potential OrbMol-v2, 2 runs (14 to 17 atoms): 22 to 34 s each on 8 vCPUs (AMD EPYC).", "search for the step's paths with the learned potential PET-MAD and D3(BJ) (149 atoms): 5,458 s on 16 vCPUs (AMD EPYC).", "r²SCAN+rVV10 relaxation, with the learned potential PET-MAD choosing the steps, 10 runs (132 to 149 atoms): 49 to 232 s each on 16 vCPUs (AMD EPYC, Intel Xeon).", "r²SCAN+rVV10 single point, with a search for lower electronic states, 13 runs (132 to 149 atoms): 133 to 214 s each on 16 vCPUs (AMD EPYC).", "r²SCAN+rVV10 relaxation of a molecule in the DFT code, with the learned potential PET-MAD choosing the steps, 3 runs (14 to 17 atoms): 24 to 31 s each on 8 vCPUs (AMD EPYC).", "r²SCAN+rVV10 single point of a molecule in the DFT code, with a search for lower electronic states, 5 runs (14 to 17 atoms): 28 to 65 s each on 8 vCPUs (AMD EPYC).", "r²SCAN+rVV10 search for saddles and their ends in the DFT code, with the learned potential PET-MAD choosing the steps (149 atoms): 2,160 s on 16 vCPUs (AMD EPYC).", "rev-vdW-DF2 single point of a molecule in the DFT code, with a search for lower electronic states, 4 runs (14 to 17 atoms): 20 to 41 s each on 8 vCPUs (AMD EPYC).", "RPBE single point of a molecule in the DFT code, with a search for lower electronic states, 4 runs (14 to 17 atoms): 11 to 24 s each on 8 vCPUs (AMD EPYC).", "HSE06-D3(BJ) single point of a molecule in the DFT code, with a search for lower electronic states, 3 runs (14 to 17 atoms): 26 to 38 s each on 8 vCPUs (AMD EPYC).", "ωB97M-V single point of a molecule in the DFT code, with a search for lower electronic states, 2 runs (14 to 17 atoms): 81 to 106 s each on 8 vCPUs (AMD EPYC).", "rev-vdW-DF2 single point, with a search for lower electronic states, 2 runs (132 to 135 atoms): 73 to 74 s each on 16 vCPUs (AMD EPYC).", "RPBE single point, with a search for lower electronic states, 2 runs (132 to 135 atoms): 55 to 69 s each on 16 vCPUs (AMD EPYC).", "HSE06-D3(BJ) single point, with a search for lower electronic states, 2 runs (132 to 135 atoms): 23 to 24 s each on one H200.", "ωB97M-V single point, with a search for lower electronic states, 2 runs (132 to 135 atoms): 54 to 64 s each on one H200.", "rev-vdW-DF2 single points on 4 structures in the DFT code, with a search for lower electronic states (149 atoms): 448 s on 16 vCPUs (AMD EPYC).", "RPBE single points on 4 structures in the DFT code, with a search for lower electronic states (149 atoms): 291 s on 16 vCPUs (AMD EPYC).", "HSE06-D3(BJ) single points on 4 structures in the DFT code, with a search for lower electronic states (149 atoms): 96 s on one H200.", "ωB97M-V single points on 4 structures in the DFT code, with a search for lower electronic states (149 atoms): 252 s on one H200.", "r²SCAN+rVV10 force constants by finite differences in the DFT code, 5 runs (132 to 149 atoms): 195 to 1,973 s each on 16 vCPUs (AMD EPYC).", "r²SCAN+rVV10 force constants by finite differences in the DFT code, 2 runs (14 to 17 atoms): 351 to 525 s each on 8 vCPUs (AMD EPYC).", "search for bound states with the learned potential PET-MAD and D3(BJ) (149 atoms): 505 s on 16 vCPUs (AMD EPYC).", "search for low forms with the learned potential PET-MAD and D3(BJ) (135 atoms): 1,176 s on 16 vCPUs (Intel Xeon).", "r²SCAN+rVV10 relaxation of a molecule in the DFT code, with the learned potential OrbMol-v2 choosing the steps, 2 runs (14 to 17 atoms): 19 to 21 s each on 16 vCPUs (AMD EPYC).", "HSE06-D3(BJ) single point of a molecule in the DFT code, with a search for lower electronic states (17 atoms): 10 s on one H200.", "ωB97M-V single point of a molecule in the DFT code, with a search for lower electronic states, 2 runs (14 to 17 atoms): 18 s each on one H200.", "a run of the DFT code that needed more memory (14 atoms): 55 s on 8 vCPUs (AMD EPYC)."]}